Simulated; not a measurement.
{"formula": "BaCaMgSb2", "space_group": "Cmc2_1", "property": "spin–orbit splittings at the band edges", "method": {"name": "r²SCAN with spin–orbit coupling", "program": "dft", "known_error": "In our tests on 11 semiconductors with no atom heavier than tellurium, r²SCAN's split-off energies were typically 5% under the measured ones (in Carrier and Wei, arXiv:cond-mat/0403409), while its gaps are usually too narrow, and its spin splittings have had only one test against measurement (Sakano et al., arXiv:1205.3005)."}, "notes": ["The bands, and so the gap, were made self-consistent with spin–orbit coupling, with no atom moved.", "Coordinates of k are in the reciprocal axes of the conventional cell.", "The remaining notes are on the crystal's structure and ground state.", "Without spin–orbit coupling, a narrow gap in r²SCAN+rVV10 of a compound of Sb, Te, Hg or Tl can be too wide as well as too narrow."], "caution": "Some of these results are doubtful; see the notes after them.", "structure": {"cell": {"a": 4.768, "b": 18.712, "c": 7.408}, "sites": [["Ba", "4a", 0, 0.1978, 0], ["Ca", "4a", 0, 0.0208, 0.2875], ["Mg", "4a", 0, 0.4068, 0.117], ["Sb", "4a", 0, 0.1643, 0.5167], ["Sb", "4a", 0, 0.4425, 0.5036]], "relaxed_in": "r²SCAN+rVV10", "starting_structure": "a guess, made by putting other elements into another crystal's structure, and relaxing or resizing it with learned potentials"}, "values": {"r²SCAN_gap_without_the_coupling_eV": 0.6, "r²SCAN_gap_with_the_coupling_eV": 0.5, "valence_top_at": "near k = (0.02, 0.02, 0)", "conduction_bottom_at": "zone-boundary point k = (0, 1, 0)", "valence_spin_splitting_meV": 26, "valence_spin_splitting_coefficient_α_eV_Å": 0.5, "conduction_spin_splitting_meV": 0, "conduction_spin_splitting_coefficient_α_eV_Å": 0.08}, "ground_state": {"method": "r²SCAN+rVV10", "program": "dft", "energy_above_hull_meV_per_atom": 0, "magnetic_order": "none"}, "notes_on_the_results": {"notes": ["Without the coupling, the valence edge at Γ has three levels within 391 meV. With it, the second pair of levels there lies 287 meV lower than the first, and the third 797 meV lower. The closest fit to one threefold level has a split-off energy of 589 meV. That doesn't count as a value, since levels so far apart may be unrelated, and fit by chance.", "Without the coupling, the conduction edge isn't a threefold level that lies clear of the other bands, so it gets no split-off energy.", "Spins at the valence edge: the band's two branches lie 26 meV apart. The edge lies 0.028 Å⁻¹ from Γ, where time reversal makes them meet, and 8.1 meV higher than the band there. Near Γ they part by 2αk, with a linear coefficient α of 0.50 eV Å along [1 0 0], 0.19 along [0 1 0], and next to nothing at right angles to both. The spins mix Rashba's pattern with Dresselhaus's. Their component along any one axis makes up at most 87% of their squared length, with each direction of k weighted by its splitting squared. Rashba's pattern makes up 17% of the spins' squared length, with the same weights.", "Spins at the conduction edge: the band's two branches lie within 1 meV of each other. Near the zone-boundary point k = (0, 1, 0) they part by 2αk, with a linear coefficient α of 0.08 eV Å along [1 0 0] and next to nothing across it. The spins keep mostly to one axis, along [0 1 0]. Their component along it makes up 100% of their squared length, with each direction of k weighted by its splitting squared. Rashba's pattern makes up 47% of the spins' squared length, with the same weights."]}, "run_times": {"this_property": ["r²SCAN single point, 2 runs (10 atoms): 17 s (36 k-points) and 23 s (144 k-points) on 4 vCPUs (AMD EPYC).", "r²SCAN single point with band energies (10 atoms, 80 k-points, bands at 102 k-points): 20 s on 16 vCPUs (AMD EPYC).", "r²SCAN single point with band energies, 2 runs (10 atoms, 80 k-points): 24 s (bands at 7 k-points) and 28 s (bands at 18 k-points) on 4 vCPUs (AMD EPYC).", "r²SCAN+SOC single point with band energies (10 atoms, 48 k-points, with a search for the band edges over many further k-points): 54 s on 16 vCPUs (AMD EPYC).", "Together these used 26 vCPU-minutes."]}}